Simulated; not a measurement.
{"property": "formation energy and charge levels of a defect in a 2D semiconductor or insulator", "host": "monolayer HfS₂ (1T)", "formula": "HfS2", "defect": "B on a site of S", "symbol": "B_S", "series": ["Atoms on a site of S, in monolayer HfS₂, with what is put in changing", "Monolayers with B on the site of an anion, with the host changing"], "method": "Plane-wave PAW DFT in our DFT code, on a free-standing monolayer that repeats only in its plane, with no symmetry and no vibrations. r²SCAN+rVV10 made 83 rough relaxations in a cell of 36 sites at one k-point, from different sites, remade bonds, random moves and net spins, and from the lowest neutral shapes among 120 relaxations in the learned potential PET-MAD and in another. r²SCAN+rVV10 relaxed the lowest few at each charge in the main cell of 108 sites at Γ, and HSE06, which has no dispersion here, relaxed the lowest few of those, and each charge's shape at the next. r²SCAN+rVV10 also tried HSE06's lowest. rev-vdW-DF2 relaxed only r²SCAN+rVV10's lowest, or failing that HSE06's. Each of these three functionals has its own lattice, which is held. Forces were brought under 0.025 eV/Å. The charges from −2 to +2 were tried. The screened hybrid is a single point on HSE06's structure. It is r²SCAN with a share of exact exchange that follows the sheet's calculated screening, from 10% at short range to 100% at long range. Spin–orbit coupling is only in the values that name it, which are single points with any moment along the normal. Each listed charge's lowest state in the main cell was tested by our DFT code's search for lower electronic states. A charged cell is corrected to a lone defect by our own form of the dielectric-slab correction (after Komsa and others, Phys. Rev. X 4, 031044), with r²SCAN+rVV10's static polarisabilities and the far atoms' potentials.", "lab_check_and_known_error": "This kind missed its lab check for levels, sites and ionisation energies, and passed it for the type of doping. The levels were measured by tunnelling in Mo and W dichalcogenides on substrates, while these sheets are free, and are themselves uncertain by 0.1 to 0.35 eV. With spin–orbit shifts added, HSE06's one-electron levels missed 21 measured depths by 0.30 eV on average (14% of the gap, against a mark of 10%), mostly by being shallower, and ordered 87% of clearly different pairs rightly. Its charge transition levels missed 12 by 0.29 eV (15%), the screened hybrid's by 0.27 (14%), and both ordered only 55% rightly. HSE06 had the measured type of doping in 24 of 26 cases, and the site, shape or spin in 10 of 14, some of them measured on thicker crystals, and two hosts' ionisation energies missed by 3% on average. Before doubtful measurements were set aside those were 25 of 29, 10 of 15 and, for three hosts, 6%. No formation energy was checked against a measurement. In r²SCAN+rVV10, and mostly in Mo and W dichalcogenides, a cell about twice as large moved formation energies and levels by 0.02 eV on average (under 1% of the mean energy or gap), though a shallow carrier's can move by 0.2. In that functional VASP repeated 49 formation energies to 0.02 eV on average (0.7% of their mean size), and 99 levels to under 0.01 eV (0.3% of the gap). In 59 cases from across this kind, a search with three times the starts found an HSE06 state that was over 0.1 eV lower (4% of a typical gap) at 10 of 195 charges, by up to 0.85 eV, though at none in a Mo or W dichalcogenide.", "definitions": "A defect counts as named while its guests stay near their sites and no other atom leaves its own by most of a bond. Other defects of the same atoms, such as swaps, weren't searched in full. Charge transition levels are thermodynamic, between the lowest shapes and spins found at each charge, and include the weakly screened energy of charging a sheet in vacuum. Of the band gaps, only the screened hybrid's and G₀W₀'s have that energy too, so a level just beyond another method's edge (a negative depth) can be inside a free sheet's gap. The screened hybrid's depths can be a few tenths of an eV too large, as its gap is mostly wider than G₀W₀'s and lacks spin–orbit coupling. A substrate or a dielectric would narrow the gap, and make donors and acceptors shallower. A carrier spreads over the cell if its mean weight on the outer half of the atoms is over 60% of that on all. A charge that is only such a carrier isn't counted, and a method that doesn't hold a charge has no value for its levels. A defect that is positive at mid-gap acts as a donor, and one that is negative as an acceptor, while a neutral one may still be a deep trap. There two charges are given where a level lies within 0.1 eV, and a neutral defect's spread carrier counts as given up. The screening length is 2π times the in-plane polarisability. One-electron levels are Kohn–Sham eigenvalues above that method's valence band, aligned by the far atoms with no charge correction. They're among the ten bands on either side of the last filled one, less those that spread over the cell. Without spin or spin–orbit coupling each holds two electrons. HSE06's solid reservoirs have r²SCAN+rVV10's cells, which are scaled to its own minimum unless they hold layers, chains or molecules. In a limit that is rich in one of the host's elements, the monolayer sets the other's, and no further compound is considered. A method in which the monolayer is unstable against its elements has no such limits. Heights count from the bent sheet, and nearest atoms are in Å from the defect's middle, with z along the normal. Moments are Hirshfeld's. A small v is a vacancy.", "notes": ["B_S(-1) is counted, in r²SCAN+rVV10 and the runs that start from it, with a net spin of 2 μB and another shape. There: One B lies 0.32 Å inwards from a site of S, with 3 Hf at 2.25, 2.32 and 2.34 Å.", "B_S(-1) has another spin within 0.05 eV in HSE06, so its spin is undecided.", "The charge +3 wasn't tried, and may be stable too.", "The charge -3 wasn't tried, and may be stable too."], "host_values": {"lattice_constants_Å": {"HSE06": [3.649], "r²SCAN+rVV10": [3.633], "rev-vdW-DF2": [3.629]}, "bonds_in_HSE06_Å": {"Hf–S": [2.55]}, "band_gap_eV": {"HSE06": 2.18, "screened hybrid": 3.05, "r²SCAN+rVV10": 1.63, "rev-vdW-DF2": 1.22, "r²SCAN+rVV10 with spin–orbit coupling": 1.56, "G₀W₀ from r²SCAN, on HSE06's structure": 3.04}, "valence_band_from_the_vacuum_eV": {"HSE06": -7.06, "screened hybrid": -7.5, "r²SCAN+rVV10": -6.71, "rev-vdW-DF2": -6.52, "r²SCAN+rVV10 with spin–orbit coupling": -6.64}, "static_screening_length_in_r²SCAN+rVV10_Å": 101.8, "carriers_trapped_by_the_perfect_sheet": {"about": "In the same cells and methods, the sheet with no defect was searched for a pair of holes or of electrons that traps itself, from joined atoms and broken bonds, and in HSE06 for a single carrier, from a few distortions. A positive depth means that they are lower trapped than in the band, and a negative one that the state is metastable. No barrier to trapping was calculated, and none of this was checked against a measurement.", "states": [{"carriers": "two holes", "structure_in_HSE06": "Of the host's atoms, these have drawn together: S–S from 3.65 to 2.09 Å. Of the host's atoms, these have drawn apart: Hf–S from 2.55 to 3.66 Å (×2). The sheet bends by 0.2 Å across the cell.", "transition": "(+2/0)", "above_the_valence_band_eV": {"HSE06": -0.27, "screened hybrid": 0.06, "r²SCAN+rVV10": -0.7}}]}, "formation_energy_eV_per_formula_unit": {"HSE06": -5.32, "r²SCAN+rVV10": -5.21, "rev-vdW-DF2": -4.72}}, "formation_energy_when_neutral_eV": {"caution": "Some of these results are doubtful; see the notes after them.", "from α-B and α-S": {"HSE06": 5.81, "r²SCAN+rVV10": 5.78, "rev-vdW-DF2": 5.23}, "on the two limits": "They are lower bounds, since a guest's own compounds with the host's elements may form first, which can raise them by several eV.", "Hf-rich, with B from α-B": {"HSE06": 3.16, "r²SCAN+rVV10": 3.17, "rev-vdW-DF2": 2.87}, "S-rich, with B from α-B": {"HSE06": 5.81, "r²SCAN+rVV10": 5.78, "rev-vdW-DF2": 5.23}, "notes_on_the_results": {"caution": ["A carrier spreads over the cell, so this value depends on the cell's size. In r²SCAN+rVV10 it moves by +0.17 eV from Γ to the zone's boundary."]}}, "charge_with_the_Fermi_level_at_mid_gap": {"HSE06": "+1", "screened hybrid": "+1", "r²SCAN+rVV10": "+1", "rev-vdW-DF2": "+1"}, "charges_stable_within_the_gap": {"HSE06": [2, 1, 0], "screened hybrid": [2, 1, 0, -2]}, "charge_transition_levels": [{"transition": "(+2/+1)", "from_the_vacuum_eV": {"HSE06": -6.29, "screened hybrid": -6.29, "r²SCAN+rVV10": -6.27, "rev-vdW-DF2": -6.35, "r²SCAN+rVV10 with spin–orbit coupling": -6.27}, "above_the_valence_band_eV": {"HSE06": 0.77, "screened hybrid": 1.21, "r²SCAN+rVV10": 0.44, "rev-vdW-DF2": 0.16, "r²SCAN+rVV10 with spin–orbit coupling": 0.37}, "below_the_conduction_band_eV": {"HSE06": 1.41, "screened hybrid": 1.85, "r²SCAN+rVV10": 1.19, "rev-vdW-DF2": 1.06, "r²SCAN+rVV10 with spin–orbit coupling": 1.19}}, {"transition": "(+1/0)", "caution": "Some of these results are doubtful; see the notes after them.", "from_the_vacuum_eV": {"HSE06": -5.18, "screened hybrid": -5.17, "r²SCAN+rVV10": -5.34, "rev-vdW-DF2": -5.54, "r²SCAN+rVV10 with spin–orbit coupling": -5.33}, "above_the_valence_band_eV": {"HSE06": 1.87, "screened hybrid": 2.33, "r²SCAN+rVV10": 1.37, "rev-vdW-DF2": 0.98, "r²SCAN+rVV10 with spin–orbit coupling": 1.31}, "below_the_conduction_band_eV": {"HSE06": 0.31, "screened hybrid": 0.73, "r²SCAN+rVV10": 0.26, "rev-vdW-DF2": 0.24, "r²SCAN+rVV10 with spin–orbit coupling": 0.25}, "notes_on_the_results": {"caution": ["A carrier spreads over the cell, so this is a shallow, band-like level whose depth is mostly set by the cell's size, above all in the screened hybrid. In r²SCAN+rVV10 it moves by +0.08 eV from Γ to the zone's boundary."]}}, {"transition": "(0/-1)", "caution": "Some of these results are doubtful; see the notes after them.", "from_the_vacuum_eV": {"HSE06": -4.86, "screened hybrid": -5.01, "r²SCAN+rVV10": -4.96, "rev-vdW-DF2": -4.75, "r²SCAN+rVV10 with spin–orbit coupling": -4.97}, "above_the_valence_band_eV": {"HSE06": 2.2, "screened hybrid": 2.48, "r²SCAN+rVV10": 1.75, "rev-vdW-DF2": 1.77, "r²SCAN+rVV10 with spin–orbit coupling": 1.67}, "below_the_conduction_band_eV": {"HSE06": -0.01, "screened hybrid": 0.57, "r²SCAN+rVV10": -0.12, "rev-vdW-DF2": -0.55, "r²SCAN+rVV10 with spin–orbit coupling": -0.11}, "notes_on_the_results": {"caution": ["A carrier spreads over the cell at one of the two charges, so this value depends on the cell's size. In r²SCAN+rVV10 it moves by -0.17 eV from Γ to the zone's boundary. At the charge -1, r²SCAN+rVV10 has another shape or spin than HSE06, and rev-vdW-DF2 starts from that. In HSE06 the charge -1 is never the lowest (negative U)."]}}, {"transition": "(-1/-2)", "from_the_vacuum_eV": {"HSE06": -4.87, "screened hybrid": -5.02, "r²SCAN+rVV10": -4.89, "rev-vdW-DF2": -5.06, "r²SCAN+rVV10 with spin–orbit coupling": -4.88}, "above_the_valence_band_eV": {"HSE06": 2.19, "screened hybrid": 2.47, "r²SCAN+rVV10": 1.82, "rev-vdW-DF2": 1.46, "r²SCAN+rVV10 with spin–orbit coupling": 1.76}, "below_the_conduction_band_eV": {"HSE06": -0.01, "screened hybrid": 0.58, "r²SCAN+rVV10": -0.19, "rev-vdW-DF2": -0.24, "r²SCAN+rVV10 with spin–orbit coupling": -0.19}, "notes_on_the_results": {"caution": ["At the charge -1, r²SCAN+rVV10 has another shape or spin than HSE06, and rev-vdW-DF2 starts from that. In HSE06 the charge -1 is never the lowest (negative U)."]}}, {"transition": "(0/-2)", "caution": "Some of these results are doubtful; see the notes after them.", "from_the_vacuum_eV": {"HSE06": -4.86, "screened hybrid": -5.02, "r²SCAN+rVV10": -4.92, "rev-vdW-DF2": -4.91, "r²SCAN+rVV10 with spin–orbit coupling": -4.93}, "above_the_valence_band_eV": {"HSE06": 2.19, "screened hybrid": 2.48, "r²SCAN+rVV10": 1.78, "rev-vdW-DF2": 1.61, "r²SCAN+rVV10 with spin–orbit coupling": 1.71}, "below_the_conduction_band_eV": {"HSE06": -0.01, "screened hybrid": 0.58, "r²SCAN+rVV10": -0.16, "rev-vdW-DF2": -0.39, "r²SCAN+rVV10 with spin–orbit coupling": -0.15}, "notes_on_the_results": {"caution": ["A carrier spreads over the cell at one of the two charges, so this value depends on the cell's size. In r²SCAN+rVV10 it moves by -0.08 eV from Γ to the zone's boundary."]}}], "agreement_of_the_methods": "HSE06, r²SCAN+rVV10 and rev-vdW-DF2 agree on the sign of the formation energy from the elements, and span 0.58 eV, or 10% of the largest. HSE06, screened hybrid, r²SCAN+rVV10 and rev-vdW-DF2 agree on its charge at mid-gap. From the vacuum, the 4 functionals' (+2/+1) levels span 0.08 eV, or 4% of HSE06's gap. From the vacuum, the 4 functionals' (+1/0) levels span 0.37 eV, or 17% of HSE06's gap. From the vacuum, the 4 functionals' (0/-1) levels span 0.26 eV, or 12% of HSE06's gap. From the vacuum, the 4 functionals' (-1/-2) levels span 0.19 eV, or 9% of HSE06's gap. From the vacuum, the 4 functionals' (0/-2) levels span 0.16 eV, or 7% of HSE06's gap.", "states": [{"charge": 2, "method": "HSE06", "net_spin_μB": 1, "structure": "One B lies 2.06 Å inwards and 0.41 Å sideways from a site of S, with 2 S at 1.89 Å and 3 Hf at 2.32 and 2.46 (×2) Å. The sheet bends by 0.2 Å across the cell.", "largest_moments_μB": ["B 0.26", "Hf 0.24", "S 0.10", "S 0.10"], "Bader_charges_e": ["B +0.07"], "one_electron_levels_in_the_gap_eV": {"HSE06": ["0.59: up, filled, 49% on S, 26% on B, 26% on Hf", "1.83: down, empty, 39% on S, 38% on Hf, 23% on B"], "r²SCAN+rVV10 with spin–orbit coupling": ["0.43: filled", "1.25: empty"]}, "charge_correction_eV": 1.89, "nearest_atoms": ["B 0.18 0.10 -0.68", "S 0.00 1.82 -1.46", "S 1.58 -0.91 -1.46", "Hf 2.01 1.16 0.27", "Hf -0.33 -2.28 -0.33", "Hf -2.14 0.85 -0.33", "S -2.23 -1.29 -1.75", "S -1.99 2.84 1.28", "S 1.46 -3.14 1.28", "S -2.00 -3.19 1.25", "S -3.76 -0.14 1.25", "S 3.54 -0.14 1.61", "S 1.65 3.14 1.61"]}, {"charge": 1, "method": "HSE06", "net_spin_μB": 0, "structure": "One B lies 1.87 Å inwards and 0.47 Å sideways from a site of S, with 2 S at 1.94 Å and 3 Hf at 2.23 and 2.41 (×2) Å. The sheet bends by 0.3 Å across the cell.", "Bader_charges_e": ["B -0.27"], "one_electron_levels_in_the_gap_eV": {"HSE06": ["0.83: filled, 40% on S, 30% on Hf, 29% on B"], "r²SCAN+rVV10 with spin–orbit coupling": ["0.68 (×2): filled"]}, "charge_correction_eV": 0.48, "nearest_atoms": ["B 0.20 0.12 -0.45", "S 0.02 1.83 -1.35", "S 1.59 -0.90 -1.35", "Hf 1.97 1.14 0.45", "Hf -0.35 -2.23 -0.35", "Hf -2.11 0.81 -0.35", "S -2.28 -1.32 -1.77", "S -2.04 2.83 1.29", "S 1.43 -3.19 1.29", "S -2.02 -3.19 1.25", "S -3.78 -0.15 1.25", "S 1.63 3.21 1.70", "S 3.59 -0.19 1.70", "S 3.51 2.02 -1.23"]}, {"charge": 0, "method": "HSE06", "net_spin_μB": 1, "structure": "One B lies 1.87 Å inwards and 0.46 Å sideways from a site of S, with 2 S at 1.95 Å and 3 Hf at 2.23 and 2.40 (×2) Å. The sheet bends by 0.3 Å across the cell.", "Bader_charges_e": ["B -0.29"], "electrons_spread_over_the_cell": 1, "one_electron_levels_in_the_gap_eV": {"HSE06": ["0.81: up, filled, 40% on S, 31% on Hf, 29% on B", "0.83: down, filled, 40% on S, 30% on B, 30% on Hf"], "r²SCAN+rVV10 with spin–orbit coupling": ["0.67 (×2): filled"]}, "nearest_atoms": ["B 0.20 0.12 -0.46", "S 0.02 1.83 -1.37", "S 1.59 -0.90 -1.37", "Hf 1.98 1.14 0.40", "Hf -0.35 -2.22 -0.33", "Hf -2.10 0.81 -0.34", "S -2.28 -1.32 -1.75", "S -2.03 2.84 1.29", "S 1.44 -3.18 1.29", "S -2.02 -3.20 1.26", "S -3.78 -0.15 1.26", "S 3.59 -0.18 1.68", "S 1.64 3.20 1.68", "S 3.52 2.03 -1.28"], "next_states_found": [{"higher_by_eV": {"HSE06": 0.12}, "net_spin_μB": 1, "structure": "One B lies 1.19 Å inwards and 0.52 Å sideways from a site of S, with 1 S at 1.92 Å and 3 Hf at 2.27 (×2) and 2.36 Å."}, {"higher_by_eV": {"HSE06": 0.58}, "net_spin_μB": 3, "structure": "One B lies 0.27 Å inwards from a site of S, with 3 Hf at 2.42 Å."}]}, {"charge": -1, "method": "HSE06", "net_spin_μB": 0, "structure": "One B lies 1.19 Å inwards and 0.53 Å sideways from a site of S, with 1 S at 1.97 Å and 3 Hf at 2.22 (×2) and 2.30 Å.", "Bader_charges_e": ["B -0.86"], "one_electron_levels_in_the_gap_eV": {"HSE06": ["0.65: filled, 36% on B, 33% on S, 31% on Hf", "1.51: filled, 39% on Hf, 32% on S, 28% on B"], "r²SCAN+rVV10 with spin–orbit coupling": ["0.21: filled", "0.42: filled", "0.54: filled", "0.78: filled", "1.36: empty", "1.43: empty"]}, "charge_correction_eV": 0.46, "nearest_atoms": ["B 0.00 0.26 0.19", "S 0.00 1.63 -1.23", "Hf -2.16 0.71 -0.10", "Hf 2.16 0.71 -0.11", "Hf 0.00 -2.00 -0.18", "S -2.04 -1.34 -1.62", "S 2.03 -1.35 -1.62", "S 1.95 2.80 1.46", "S -1.95 2.80 1.47", "S 1.78 -3.27 1.29", "S -1.78 -3.27 1.29", "Hf 0.00 3.79 0.23", "S 3.79 -0.32 1.40", "S -3.79 -0.32 1.41"], "next_states_found": [{"higher_by_eV": {"HSE06": 0.0}, "net_spin_μB": 2, "structure": "One B lies 0.31 Å inwards from a site of S, with 3 Hf at 2.25 and 2.33 (×2) Å."}, {"higher_by_eV": {"HSE06": 0.12}, "net_spin_μB": 0, "structure": "One B lies 0.34 Å inwards from a site of S, with 3 Hf at 2.27 and 2.32 (×2) Å."}]}, {"charge": -2, "method": "HSE06", "net_spin_μB": 1, "structure": "One B lies 0.32 Å inwards from a site of S, with 3 Hf at 2.21 and 2.24 (×2) Å.", "largest_moments_μB": ["B 0.39", "Hf 0.14", "Hf 0.14", "Hf 0.13"], "Bader_charges_e": ["B -1.34"], "one_electron_levels_in_the_gap_eV": {"HSE06": ["0.77: up, filled, 39% on B, 32% on Hf, 29% on S", "0.91: up, filled, 42% on B, 32% on Hf, 27% on S", "0.96: up, filled, 41% on B, 33% on Hf, 26% on S", "1.10 (×2): down, filled, 40% on B, 34% on Hf, 25% on S", "2.02: down, empty, 49% on Hf, 31% on S, 20% on B"], "r²SCAN+rVV10 with spin–orbit coupling": ["0.43: filled", "0.76: filled", "0.83: filled", "0.87: filled", "0.95: filled", "1.42: empty"]}, "charge_correction_eV": 1.9, "nearest_atoms": ["B 0.00 0.00 1.10", "Hf 0.00 -1.94 0.05", "Hf -1.70 0.99 0.03", "Hf 1.70 0.99 0.02", "S 1.86 -1.07 -1.49", "S -1.86 -1.07 -1.49", "S 0.00 2.17 -1.51", "S 1.82 3.18 1.43", "S -1.82 3.18 1.43", "S 1.84 -3.16 1.45", "S -1.84 -3.16 1.45", "S 3.67 0.01 1.43", "S -3.67 0.01 1.43"]}], "lowest_neutral_shapes_of_the_search": [{"method": "r²SCAN+rVV10, roughly, in the small cell", "above_the_lowest_eV": 0.0, "net_spin_μB": 1, "structure": "One B lies 1.86 Å inwards and 0.45 Å sideways from a site of S, with 2 S at 1.94 and 1.96 Å and 3 Hf at 2.23 and 2.41 (×2) Å. The sheet bends by 0.2 Å across the cell."}, {"method": "r²SCAN+rVV10, roughly, in the small cell", "above_the_lowest_eV": 0.02, "net_spin_μB": 1, "structure": "One B lies 1.19 Å inwards and 0.52 Å sideways from a site of S, with 1 S at 1.94 Å and 3 Hf at 2.25 (×2) and 2.37 Å."}, {"method": "r²SCAN+rVV10, roughly, in the small cell", "above_the_lowest_eV": 0.18, "net_spin_μB": 3, "structure": "One B lies 0.25 Å inwards from a site of S, with 3 Hf at 2.42 Å."}], "run_times": ["r²SCAN+rVV10 single point in our DFT code (36 atoms): 14 s on 4 vCPUs (AMD EPYC).", "r²SCAN+rVV10 rough relaxations of the search, up to eight in turn, in our DFT code, 16 runs (36 atoms): 82 to 1,235 s each on 4 vCPUs (AMD EPYC, Intel Xeon).", "relaxations with a learned potential, and not DFT (36 atoms): 7 s on one shared H100.", "relaxations with the learned potential PET-MAD, and not DFT (36 atoms): 72 s on 16 vCPUs (Intel Xeon).", "r²SCAN+rVV10 single point in our DFT code, 7 runs (108 atoms): 43 to 160 s each on 16 vCPUs (AMD EPYC, Intel Xeon).", "r²SCAN+rVV10 relaxation in our DFT code, 12 runs (108 atoms): 119 to 547 s each on 16 vCPUs (AMD EPYC, Intel Xeon).", "HSE06 single point in our DFT code (108 atoms): 17 s on one H200.", "HSE06 relaxation in our DFT code, 2 runs (108 atoms): 17 to 22 s each on one H100.", "HSE06 relaxation in our DFT code, 10 runs (108 atoms): 11 to 23 s each on one H200.", "HSE06 relaxation in our DFT code, 3 runs (108 atoms): 559 to 1,150 s each on 16 vCPUs (AMD EPYC).", "HSE06 search for a lower electronic state in our DFT code, 4 runs (108 atoms): 29 to 43 s each on one H200.", "r²SCAN+rVV10 search for a lower electronic state in our DFT code, 6 runs (108 atoms): 174 to 597 s each on 16 vCPUs (AMD EPYC, Intel Xeon).", "screened hybrid single point in our DFT code (108 atoms): 38 s on one H200.", "screened hybrid single point with a search for a lower electronic state in our DFT code, 3 runs (108 atoms): 47 to 110 s each on one H200.", "rev-vdW-DF2 single point in our DFT code (108 atoms): 30 s on 16 vCPUs (AMD EPYC).", "rev-vdW-DF2 relaxation with a search for a lower electronic state in our DFT code, 5 runs (108 atoms): 92 to 407 s each on 16 vCPUs (AMD EPYC, Intel Xeon).", "r²SCAN+rVV10 spin–orbit single point in our DFT code (108 atoms): 22 s on one H100.", "r²SCAN+rVV10 spin–orbit single point with a search for a lower electronic state in our DFT code, 4 runs (108 atoms): 19 to 39 s each on one H200.", "screened hybrid single point with a search for a lower electronic state in our DFT code, 2 runs (108 atoms): 47 to 185 s each on one H100.", "HSE06 search for a lower electronic state in our DFT code (108 atoms): 3,067 s on 16 vCPUs (Intel Xeon).", "HSE06 search for a lower electronic state in our DFT code (108 atoms): 3,357 s on 32 vCPUs (Intel Xeon).", "r²SCAN+rVV10 spin–orbit single point with a search for a lower electronic state in our DFT code (108 atoms): 76 s on one H100."]}